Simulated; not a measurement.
{"title": "BH₃(g) → BH₂* + H*, at the two atoms of one dimer (bare Ge and bare Ga) on Ge(001)-2×1", "sort": "dissociative adsorption", "process": "epitaxy on Ge from the vapour, or its doping, pretreatment or contamination", "equation": "BH₃(g) → BH₂* + H*", "surface": "Ge(001)-2×1: rows of dimers, eight to a cell. It is clean. The site is the two atoms of one dimer (Ge and Ga), which are bare. In the equation, * marks a group on the surface.", "molecules": ["borane"], "series": [{"series": "dissociative adsorption, as the site's atoms change (reaction: BH₃(g) → BH₂* + H*; crystal: Ge; face: (001)-2×1; cover of the other sites: none; site: the two atoms of one dimer)", "what_changes": "the site's atoms", "here": "at the two atoms of one dimer (bare Ge and bare Ga)"}, {"series": "dissociative adsorption, as the reaction changes (crystal: Ge; face: (001)-2×1; cover of the other sites: none; at the two atoms of one dimer (bare Ge and bare Ga))", "what_changes": "the reaction", "here": "BH₃(g) → BH₂* + H*"}], "method": {"slab": "The slab has 7 atomic layers, and was built at the bulk's r²SCAN+rVV10 lattice constants. Its lowest two layers are held, as is the underside's ending of H. The top's reconstruction and cover were chosen, and weren't tested against others. For this record DFT relaxed all but the 64 held atoms of the slab's 144 (GaGe₁₁₁H₃₂), in a periodic cell of 16.00 by 16.00 Å at 90° (2.56 nm²) that is 25 Å high.", "dft": "Plane-wave PAW DFT in our DFT code, with a cutoff of 510 eV (around which the plane waves fade out), the single k-point (0.25, 0.25), Gaussian smearing of 0.02 eV and a dipole correction. Each gas is one molecule in a box, at the same cutoff. Structures were converged on r²SCAN+rVV10's own forces, to 0.03 eV/Å unless a doubt says otherwise, by our optimiser, in which a learned potential only chooses the next point. Each energy is then a single point with a search for lower electronic states, magnetic ones included. The values in HSE06-D3(BJ), rev-vdW-DF2 and RPBE are such single points on r²SCAN+rVV10's structures, and not those methods' own minima or saddles. RPBE has no dispersion term, so can put a state that dispersion binds, as it does a large adsorbed molecule, far too high.", "search": "Paths were searched with the potential PET-MAD (PET-MAD-S 1.6, learned from r²SCAN without spin), with D3(BJ) added. From 2 choices of reacting atoms it relaxed 323 poses with the bonds half made, tried to climb from 44 of them to saddles, and drove the bonds from 30 other starts, and found 48 paths, repeats included. The choices were of these sorts: BH₂ goes to the Ge atom and H to the Ga atom; BH₂ goes to the Ga atom and H to the Ge atom. Some of those tries were on this slab with its other bare atoms of group IV capped by H, since the potential can let them catch the fragments. A saddle from there was only a first guess on the bare slab. 3 of the lowest paths were then tried in DFT. The record gives one that runs downhill from the gas if there is one, and otherwise the lowest, preferring those without side reactions. Each saddle has a negative curvature in DFT, and was followed down on both sides. A lower path, or another reaction altogether, may exist. Any barrier between the gas and the path's start wasn't searched for in DFT.", "zero_point_terms": "They are harmonic, from the vibrations of 10 atoms at and around the reacting bonds, with all the others held. Each is for r²SCAN+rVV10's own states, and needn't suit a method whose value is between others.", "warnings": "The optimiser's points go through the program's interface for dynamics, which can warn of a trajectory's energy whenever the search jumps to an unrelated structure. A real change of electronic state at a given structure shows against its single point, and is then listed as a doubt."}, "known_errors": ["This sort of step missed our check against measurements. Against 3 measured activation energies of hydrides' and HCl's sticking on Si(001) and Ge(001), with zero-point terms added and the lowest of our mechanisms for each, r²SCAN+rVV10 was off by 0.33 eV on average (98% of their mean size), and too low in each. On the same structures the error was 0.26 eV (77%) in HSE06-D3(BJ), 0.21 eV (62%) in rev-vdW-DF2, 0.19 eV (57%) in RPBE. An apparent activation energy of sticking is only a rough measure of the saddle's energy from the gas.", "In 94 random steps of this kind, a second search with two to four times the tries found a path more than 0.1 eV lower, or one with no barrier, in 6, where barriers averaged 1.0 eV. Six slower ones hadn't ended, and neither search can find a mechanism that wasn't among its routes.", "On our structures, mostly of non-metals, VASP's single points repeated 133 of r²SCAN+rVV10's barriers to 0.008 eV on average (1% of their mean size), and 159 reaction energies to 0.012 eV (1%). A finer k-mesh moved such values by under 0.01 eV on average (under 1%), and by 0.17 eV at most.", "Energies are electronic ones, extrapolated to no smearing, with no zero-point, thermal or entropy terms and no spin–orbit coupling. They hold for this slab and coverage, and the slab's size wasn't varied for this case."], "reacting_bonds": {"site_and_mechanism": "BH₂ goes to the Ge atom and H to the Ga atom", "bonds_to_form": ["B145–Ge11", "H146–Ga12"], "bonds_to_break": ["B145–H146"]}, "outcome": "One saddle was found on the path.", "values": [{"quantity": "barrier", "definition": "The energy of the saddle less that of the path's start.", "eV": {"r²SCAN+rVV10": 0.67, "HSE06-D3(BJ)": 0.74, "rev-vdW-DF2": 0.68, "RPBE": 0.7}, "agreement": "The slab's 3 methods with dispersion span 0.07 eV, or 10% of r²SCAN+rVV10's value.", "zero_point_term_to_add_eV": {"r²SCAN+rVV10": -0.08}}, {"quantity": "saddle's energy from the gas", "definition": "The energy of the saddle less that of the reactants apart. It's negative where the saddle lies below the gas's level.", "eV": {"r²SCAN+rVV10": -0.82, "HSE06-D3(BJ)": -0.75, "rev-vdW-DF2": -0.6, "RPBE": -0.3}, "agreement": "The slab's 3 methods with dispersion agree on the sign, and span 0.22 eV, or 27% of r²SCAN+rVV10's value. RPBE, without dispersion, has the same sign as r²SCAN+rVV10.", "zero_point_term_to_add_eV": {"r²SCAN+rVV10": 0.01}}, {"quantity": "reverse barrier", "definition": "The energy of the saddle less that of the path's end.", "eV": {"r²SCAN+rVV10": 0.11, "HSE06-D3(BJ)": 0.13, "rev-vdW-DF2": 0.13, "RPBE": 0.15}, "agreement": "The slab's 3 methods with dispersion span 0.02 eV, or 18% of r²SCAN+rVV10's value.", "zero_point_term_to_add_eV": {"r²SCAN+rVV10": -0.01}}, {"quantity": "adsorption energy", "definition": "The energy of the path's start less that of the reactants apart. It's negative where the gas binds. In that state Ge11–B145 formed already, though none of the step's bonds has parted. Only places near the reacting sites were searched.", "eV": {"r²SCAN+rVV10": -1.49, "HSE06-D3(BJ)": -1.49, "rev-vdW-DF2": -1.28, "RPBE": -1.0}, "agreement": "The slab's 3 methods with dispersion agree on the sign, and span 0.21 eV, or 14% of r²SCAN+rVV10's value. RPBE, without dispersion, has the same sign as r²SCAN+rVV10.", "zero_point_term_to_add_eV": {"r²SCAN+rVV10": 0.09}}, {"quantity": "reaction energy", "definition": "The energy of the path's end less that of the reactants apart. It's negative where the step releases energy. The product is the minimum in which this path ends, and may not be the lowest.", "eV": {"r²SCAN+rVV10": -0.93, "HSE06-D3(BJ)": -0.88, "rev-vdW-DF2": -0.73, "RPBE": -0.45}, "agreement": "The slab's 3 methods with dispersion agree on the sign, and span 0.20 eV, or 22% of r²SCAN+rVV10's value. RPBE, without dispersion, has the same sign as r²SCAN+rVV10.", "zero_point_term_to_add_eV": {"r²SCAN+rVV10": 0.03}}, {"quantity": "reaction energy to the lowest product found", "definition": "The same equation's energy, to the lowest product of a separate search over sites and conformers, which a learned potential proposed and DFT relaxed. No path to that product was calculated. This case's series take this value. Its route or site, before it relaxed: BH₂ goes to the Ga atom and H to the Ge atom. In it Ge11 is bonded to H146, Ge27, Ge23 and Ga12; Ga12 is bonded to B145, Ge11, Ge24 and Ge28; B145 is bonded to H148, H147, Ge16, Ge28 and Ga12; H146 is bonded to Ge11.", "eV": {"r²SCAN+rVV10": -1.51, "HSE06-D3(BJ)": -1.46, "rev-vdW-DF2": -1.21, "RPBE": -0.84}, "agreement": "The slab's 3 methods with dispersion agree on the sign, and span 0.30 eV, or 20% of r²SCAN+rVV10's value. RPBE, without dispersion, has the same sign as r²SCAN+rVV10."}], "rate_constants": {"about": "log₁₀ of rates in s⁻¹ over one saddle at one site, by harmonic transition-state theory. Each takes its method's energies, and r²SCAN+rVV10's quantum vibrations of the atoms that the zero-point terms cover, with those under 50 cm⁻¹ raised to that. The spread is that of the methods with dispersion. It isn't the whole error, since tunnelling, other paths, anharmonic motion and the other atoms' entropy are left out. None is given where a barrier is too low for the theory, or from a molecule that the method binds by under 3kT. They haven't been checked against measurements, and aren't rates of growth or etching.", "tables": [{"of": "From the path's start over the saddle. The molecule can desorb instead, so this doesn't rank gases by how readily they react.", "rates": [{"celsius": 300, "log10_per_second": {"r²SCAN+rVV10": 7.7, "HSE06-D3(BJ)": 7.1, "rev-vdW-DF2": 7.6, "RPBE": 7.4}, "spread_in_decades": 0.6}, {"celsius": 400, "log10_per_second": {"r²SCAN+rVV10": 8.5, "HSE06-D3(BJ)": 8.0, "rev-vdW-DF2": 8.4, "RPBE": 8.3}, "spread_in_decades": 0.5}, {"celsius": 500, "log10_per_second": {"r²SCAN+rVV10": 9.1, "HSE06-D3(BJ)": 8.7, "rev-vdW-DF2": 9.1, "RPBE": 8.9}, "spread_in_decades": 0.4}]}, {"of": "Backwards from the path's end over the saddle.", "rates": [{"celsius": 300, "log10_per_second": {"r²SCAN+rVV10": 11.9, "HSE06-D3(BJ)": 11.7, "rev-vdW-DF2": 11.7, "RPBE": 11.5}, "spread_in_decades": 0.2}, {"celsius": 400, "log10_per_second": {"r²SCAN+rVV10": 12.0, "HSE06-D3(BJ)": 11.9, "rev-vdW-DF2": 11.9, "RPBE": 11.7}, "spread_in_decades": 0.1}, {"celsius": 500, "log10_per_second": {"r²SCAN+rVV10": 12.1, "HSE06-D3(BJ)": 12.0, "rev-vdW-DF2": 12.0, "RPBE": 11.9}, "spread_in_decades": 0.1}]}]}, "states": {"about": "All of these are r²SCAN+rVV10's, unless a key names another method. An atom's number is its place in the cell, and a bonded neighbour is any atom within about 1.3 times the sum of the covalent radii, which at a saddle can be a mere contact. Energies count from the surface before the step, with any arriving gas far away. An imaginary wavenumber is from DFT's curvature along a direction that the optimiser's model gave, so its size is a lower limit. Stiff vibrations are the harmonic ones above 1300 cm⁻¹, of the atoms around the reacting bonds alone. Bader's charges are left out where their basins were doubtful, and on a slab with covalent bonds between like atoms, where their signs can mislead. Löwdin's are on another scale, and are too positive by the electrons that their orbitals miss, as their mean shows. Atoms' moments are Hirshfeld's. A slab's gap and edges are those of the whole thin slab at its k-points, surface states and underside included, so they aren't the material's own. Those points omit Γ, so they can overstate even the slab's gap, and serve only to compare states. Where a molecule has no bound empty level, its LUMO is a state of its box. The dipole is the whole cell's, and is positive where its positive end is on top.", "in_order": [{"state": "the surface before the step", "is": "a minimum", "bonded_neighbours_Å": {"Ge11": "Ga12 2.46, Ge27 2.47, Ge23 2.47", "Ga12": "Ge28 2.43, Ge24 2.43, Ge11 2.46"}, "loewdin_charges_e": {"Ge11": -0.01, "Ga12": 0.13, "mean of all atoms": 0.03}, "moments_muB": {"cell": 1.0, "Ge11": 0.51}, "gap_eV": {"r²SCAN+rVV10": 0.59, "HSE06-D3(BJ)": 0.91}, "band_edges_from_the_vacuum_eV": {"r²SCAN+rVV10": {"highest_filled": -4.95, "lowest_empty": -4.36}, "HSE06-D3(BJ)": {"highest_filled": -5.02, "lowest_empty": -4.11}}, "dipole_e_Å": -0.05}, {"state": "the arriving gas", "is": "a molecule of BH₃", "lengths_Å": {"B145–H146": 1.19}, "stiff_vibrations_per_cm": [2560, 2691, 2692], "bonded_neighbours_Å": {"B145": "H147 1.19, H148 1.19, H146 1.19", "H146": "B145 1.19"}, "loewdin_charges_e": {"B145": 0.02, "H146": 0.06, "mean of all atoms": 0.05}, "homo_lumo_gap_eV": {"r²SCAN+rVV10": 6.27, "HSE06-D3(BJ)": 7.17}}, {"state": "the path's start", "is": "a minimum", "energy_eV": -1.49, "lengths_Å": {"B145–Ge11": 2.17, "H146–Ga12": 1.77, "B145–H146": 1.29}, "stiff_vibrations_per_cm": [1351, 1918, 2508, 2602], "bonded_neighbours_Å": {"Ge11": "B145 2.17, Ge23 2.44, Ge27 2.44, Ga12 2.61", "Ga12": "H146 1.77, B145 2.26, Ge24 2.42, Ge28 2.42, Ge11 2.61", "B145": "H147 1.20, H148 1.20, H146 1.29, Ge11 2.17, Ga12 2.26", "H146": "B145 1.29, Ga12 1.77"}, "loewdin_charges_e": {"Ge11": 0.18, "Ga12": 0.26, "B145": -0.5, "H146": 0.1, "mean of all atoms": 0.03}, "moments_muB": {"cell": 1.0, "Ge11": 0.39, "Ga12": 0.12}, "gap_eV": {"r²SCAN+rVV10": 0.54, "HSE06-D3(BJ)": 0.86}, "dipole_e_Å": -0.19, "other_bonds_since_the_reactants": "Ga12–B145 formed"}, {"state": "the saddle", "is": "a saddle", "energy_eV": -0.82, "lengths_Å": {"B145–Ge11": 2.02, "H146–Ga12": 1.58, "B145–H146": 2.06}, "angles_deg": {"H146–B145–Ge11": 116, "B145–H146–Ga12": 80}, "imaginary_wavenumber_per_cm": 467, "stiff_vibrations_per_cm": [1832, 2557, 2666], "bonded_neighbours_Å": {"Ge11": "B145 2.02, Ge23 2.43, Ge27 2.44, Ga12 2.68", "Ga12": "H146 1.58, B145 2.37, Ge28 2.44, Ge24 2.45, Ge11 2.68", "B145": "H148 1.19, H147 1.19, Ge11 2.02, Ga12 2.37", "H146": "Ga12 1.58"}, "loewdin_charges_e": {"Ge11": 0.11, "Ga12": 0.08, "B145": -0.36, "H146": -0.01, "mean of all atoms": 0.03}, "moments_muB": {"cell": 1.0, "Ge7": 0.39}, "gap_eV": {"r²SCAN+rVV10": 0.37, "HSE06-D3(BJ)": 0.63}, "dipole_e_Å": -0.26}, {"state": "the path's end", "is": "a minimum", "energy_eV": -0.93, "lengths_Å": {"B145–Ge11": 1.96, "H146–Ga12": 1.56, "B145–H146": 2.87}, "stiff_vibrations_per_cm": [1886, 2539, 2638], "bonded_neighbours_Å": {"Ge11": "B145 1.96, Ge23 2.44, Ge27 2.45, Ga12 2.88", "Ga12": "H146 1.56, B145 2.32, Ge28 2.48, Ge24 2.50, Ge11 2.88", "B145": "H147 1.20, H148 1.20, Ge11 1.96, Ga12 2.32", "H146": "Ga12 1.56"}, "loewdin_charges_e": {"Ge11": 0.26, "Ga12": 0.13, "B145": -0.49, "H146": -0.06, "mean of all atoms": 0.03}, "moments_muB": {"cell": 1.0, "Ge7": 0.45}, "gap_eV": {"r²SCAN+rVV10": 0.51, "HSE06-D3(BJ)": 0.8}, "dipole_e_Å": -0.32, "other_bonds_since_the_reactants": "Ga12–B145 formed"}]}, "structures": {"about": "Positions in Å of the reacting groups and the atoms that hold them, with the vacuum along +z. The slab is periodic in its plane, so two bonded atoms may be printed a cell apart. The minima and saddles are r²SCAN+rVV10's.", "the path's start": "Ge11 8.55 8.00 15.25; Ga12 11.15 8.00 15.14; Ge23 8.09 5.88 14.13; Ge24 11.94 5.96 14.11; Ge27 8.09 10.12 14.13; Ge28 11.94 10.04 14.11; B145 9.85 8.00 16.99; H146 11.13 8.00 16.91; H147 9.58 6.96 17.51; H148 9.58 9.05 17.51", "the saddle": "Ge11 8.45 8.05 15.44; Ga12 11.13 8.03 15.43; Ge23 8.08 6.06 14.10; Ge24 11.95 6.11 14.15; Ge27 8.12 10.09 14.15; Ge28 11.90 9.96 14.14; B145 9.50 7.95 17.16; H146 11.55 7.97 16.96; H147 9.59 6.88 17.66; H148 9.60 8.98 17.76", "the path's end": "Ge11 8.46 8.05 15.43; Ga12 11.33 8.03 15.68; Ge23 8.07 6.05 14.08; Ge24 11.94 6.15 14.15; Ge27 8.11 10.09 14.13; Ge28 11.90 9.90 14.16; B145 9.50 7.96 17.09; H146 12.35 7.99 16.85; H147 9.66 6.88 17.60; H148 9.68 8.98 17.69"}, "run_times": ["relaxations with the learned potential PET-MAD and D3(BJ) (144 atoms): 150 s on 8 vCPUs (AMD EPYC).", "r²SCAN+rVV10 relaxation in our DFT code, with the learned potential PET-MAD choosing the steps (144 atoms): 513 s on 16 vCPUs (AMD EPYC).", "r²SCAN+rVV10 single point in our DFT code, with a search for lower electronic states, 12 runs (144 to 148 atoms): 348 to 1,223 s each on 16 vCPUs (AMD EPYC, AMD EPYC 9755, Intel Xeon, Intel Xeon 6975P-C).", "a run of our DFT code that needed more memory, 13 runs (144 to 148 atoms): 380 to 1,476 s each on 16 vCPUs (AMD EPYC, Intel Xeon, Intel Xeon 6975P-C, Intel Xeon Platinum 8488C).", "r²SCAN+rVV10 relaxation in our DFT code, with the learned potential PET-MAD choosing the steps, 8 runs (144 to 148 atoms): 263 to 2,517 s each on 32 vCPUs (AMD EPYC, AMD EPYC 9755, Intel Xeon).", "search for the step's paths with the learned potential PET-MAD and D3(BJ), 3 runs (148 to 162 atoms): 1,776 to 4,210 s each on 16 vCPUs (AMD EPYC, Intel Xeon).", "r²SCAN+rVV10 relaxation of a molecule in our DFT code, with the learned potential PET-MAD choosing the steps (4 atoms): 18 s on 8 vCPUs (AMD EPYC).", "r²SCAN+rVV10 single point of a molecule in our DFT code, with a search for lower electronic states (4 atoms): 20 s on 8 vCPUs (AMD EPYC).", "r²SCAN+rVV10 search for saddles and their ends in our DFT code, with the learned potential PET-MAD choosing the steps (148 atoms): 4,239 s on 32 vCPUs (AMD EPYC).", "rev-vdW-DF2 single point of a molecule in our DFT code, with a search for lower electronic states (4 atoms): 9 s on 8 vCPUs (AMD EPYC).", "RPBE single point of a molecule in our DFT code, with a search for lower electronic states (4 atoms): 6 s on 8 vCPUs (AMD EPYC).", "HSE06-D3(BJ) single point of a molecule in our DFT code, with a search for lower electronic states (4 atoms): 12 s on 8 vCPUs (AMD EPYC).", "rev-vdW-DF2 single point in our DFT code, with a search for lower electronic states, 2 runs (144 to 148 atoms): 364 to 382 s each on 16 vCPUs (AMD EPYC).", "RPBE single point in our DFT code, with a search for lower electronic states, 2 runs (144 to 148 atoms): 308 to 820 s each on 16 vCPUs (AMD EPYC, Intel Xeon).", "HSE06-D3(BJ) single point in our DFT code, with a search for lower electronic states (144 atoms): 40 s on one H100.", "rev-vdW-DF2 single points on 3 structures in our DFT code, with a search for lower electronic states (148 atoms): 1,155 s on 16 vCPUs (Intel Xeon).", "RPBE single points on 3 structures in our DFT code, with a search for lower electronic states (148 atoms): 1,049 s on 16 vCPUs (AMD EPYC).", "HSE06-D3(BJ) single points on 3 structures in our DFT code, with a search for lower electronic states (148 atoms): 7,855 s on 32 vCPUs (Intel Xeon).", "r²SCAN+rVV10 force constants by finite differences in our DFT code, 4 runs (144 to 148 atoms): 1,102 to 2,691 s each on 32 vCPUs (AMD EPYC, Intel Xeon).", "r²SCAN+rVV10 force constants by finite differences in our DFT code (4 atoms): 39 s on 8 vCPUs (AMD EPYC).", "search for the lowest product with the learned potential PET-MAD and D3(BJ) (148 atoms): 390 s on 16 vCPUs (AMD EPYC).", "HSE06-D3(BJ) single point in our DFT code, with a search for lower electronic states (148 atoms): 1,087 s on 32 vCPUs (Intel Xeon)."]}